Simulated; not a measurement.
{"formula": "SrLaMo2O8", "space_group": "I-4", "property": "phonon spectrum", "method": {"name": "harmonic phonons by finite displacements in r²SCAN+U", "program": "The DFT code for the forces and phonopy 4.13 for the interpolation, with our own scripts for the force constants and sums", "known_error": "In our tests of r²SCAN on magnetic insulators, mostly with a U, the highest optical frequency at Γ, without any longitudinal shift, was typically 1% from the measured one and at worst 35% (17 crystals), and the entropy, which lacks the spins' part, up to 22% too low (4)."}, "notes": ["The force constants are from frozen waves at 8 distinct wavevectors, on a superlattice that is at least 10 Å across.", "Its magnetic state has less symmetry than its space group, as has any distortion that comes with it, which can split modes, and where it makes two kinds of one named point, the softer is listed.", "The LO–TO splitting is from Born charges and ε∞ found by perturbation theory with PBEsol+U, on the crystal as relaxed in PBEsol+U, with a U of 4.38 eV on Mo, so the longitudinal modes and the highest frequency are less sure than the rest.", "The sums over the modes are given whether or not the crystal survives to each temperature, and leave out anharmonicity, thermal expansion and the spins' part.", "An instability between the calculated wavevectors could be missed, as could a weak one to a uniform strain.", "The Debye temperature is that of a Debye spectrum with the same mean frequency, and can lie far from the usual one, which rests on the sound waves.", "The dispersion's lines are in the reciprocal axes of the conventional cell, and run from Γ up to the wave that doubles the primitive cell. A point with * is interpolated, which is least sure for the lowest branches, and can make a real mode imaginary. At ζ = 0 the longitudinal modes have their shift for that direction. The moments make some equivalent directions unlike. Each line is only one of those, and its indices don't say which.", "Wavevectors q are in the reciprocal axes of the conventional cell.", "The remaining notes are on the crystal's structure and ground state.", "The gap in r²SCAN+U may be too narrow, but a U on Mo or W can also open a gap in a crystal that is really a metal.", "r²SCAN+U can choose the wrong magnetic order, or give one to a crystal that really has none.", "A U can give moments to a compound with one d electron that really has none, as it does the metal SrVO₃, and VO₂, whose ions really pair."], "structure": {"cell": {"a": 5.398, "c": 11.857}, "sites": [["Sr", "2a", 0, 0, 0], ["La", "2c", 0, 0.5, 0.25], ["Mo", "2b", 0, 0, 0.5], ["Mo", "2d", 0, 0.5, 0.75], ["O", "8g", 0.1452, 0.2345, 0.4184], ["O", "8g", 0.1585, 0.7513, 0.8269]], "relaxed_in": "r²SCAN+U (U = 2.7 eV on Mo)", "starting_structure": "a calculated one from the Alexandria database"}, "values": {"has_imaginary_modes": false, "highest_frequency_cm-1": 893, "optical_frequencies_at_gamma_cm-1": [87, 114, 114, 133, 133, 140, 151, 151, 161, 183, 183, 193, 213, 239, 263, 263, 307, 307, 317, 321, 366, 371, 371, 399, 427, 630, 671, 671, 791, 791, 796, 809, 893], "frequencies_at_zone_boundary_cm-1": {"q = (1/2, 0, 1/2)": [53, 79, 98, 100, 113, 122, 133, 134, 142, 147, 158, 167, 183, 187, 203, 205, 240, 258, 264, 309, 327, 334, 340, 353, 381, 385, 386, 401, 632, 679, 710, 781, 807, 811, 872, 892], "q = (0, 0, 1)": [61, 61, 83, 86, 86, 100, 128, 128, 128, 147, 154, 154, 189, 189, 197, 212, 229, 229, 306, 322, 327, 327, 352, 360, 373, 373, 404, 405, 671, 671, 697, 793, 793, 796, 873, 889], "q = (1/2, 1/2, 0)": [73, 81, 90, 98, 108, 111, 113, 126, 152, 157, 160, 167, 168, 185, 188, 217, 242, 257, 270, 305, 322, 325, 348, 358, 372, 374, 389, 403, 656, 688, 707, 774, 808, 823, 846, 890]}, "dispersion_cm-1": {"(ζ, 0, 0)": {"ζ = 0": [0, 0, 0, 87, 114, 114, 133, 140, 147, 151, 160, 161, 183, 193, 208, 213, 239, 263, 267, 307, 317, 321, 344, 366, 371, 371, 399, 427, 630, 671, 716, 791, 796, 809, 869, 893], "ζ = 1/2*": [58, 76, 93, 102, 113, 125, 127, 137, 143, 148, 155, 168, 182, 188, 206, 213, 219, 251, 282, 308, 323, 339, 343, 354, 376, 382, 389, 400, 632, 678, 712, 784, 796, 820, 871, 891], "ζ = 1": [61, 61, 83, 86, 86, 100, 128, 128, 128, 147, 154, 154, 189, 189, 197, 212, 229, 229, 306, 322, 327, 327, 352, 360, 373, 373, 404, 405, 671, 671, 697, 793, 793, 796, 873, 889]}, "(ζ, ζ, 0)": {"ζ = 0": [0, 0, 0, 87, 114, 114, 133, 140, 147, 151, 160, 161, 183, 193, 208, 213, 239, 263, 267, 307, 317, 321, 344, 366, 371, 371, 399, 427, 630, 671, 716, 791, 796, 809, 869, 893], "ζ = 1/4*": [47, 57, 92, 106, 110, 117, 128, 135, 138, 156, 159, 163, 186, 197, 200, 212, 222, 266, 271, 303, 310, 330, 351, 358, 370, 377, 386, 414, 638, 685, 711, 783, 799, 815, 864, 892], "ζ = 1/2": [73, 81, 90, 98, 108, 111, 113, 126, 152, 157, 160, 167, 168, 185, 188, 217, 242, 257, 270, 305, 322, 325, 348, 358, 372, 374, 389, 403, 656, 688, 707, 774, 808, 823, 846, 890]}, "(0, 0, ζ)": {"ζ = 0": [0, 0, 0, 87, 114, 114, 133, 133, 142, 151, 151, 163, 183, 183, 193, 239, 263, 263, 274, 307, 307, 317, 321, 368, 371, 371, 417, 427, 671, 671, 684, 791, 791, 796, 866, 893], "ζ = 1/2*": [37, 37, 60, 92, 102, 102, 131, 131, 131, 149, 149, 156, 189, 189, 195, 227, 244, 244, 289, 319, 319, 325, 331, 364, 372, 372, 412, 417, 671, 671, 691, 792, 792, 796, 869, 892], "ζ = 1": [61, 61, 83, 86, 86, 100, 128, 128, 128, 147, 154, 154, 189, 189, 197, 212, 229, 229, 306, 322, 327, 327, 352, 360, 373, 373, 404, 405, 671, 671, 697, 793, 793, 796, 873, 889]}}, "density_of_states": {"bin_width_cm-1": 50, "percent_of_modes": [1, 9, 16, 14, 8, 5, 11, 12, 2, 0, 0, 0, 2, 4, 2, 3, 5, 5]}, "mean_frequency_cm-1": 343, "mean_frequency_by_element_cm-1": {"Sr": 140, "La": 131, "Mo": 263, "O": 415}, "debye_temperature_of_the_mean_frequency_K": 658, "widest_gap_cm-1": 203, "branch_groups": [{"branches": 28, "range_cm-1": [0, 427], "kinetic_energy_percent": {"O": 61, "Mo": 17, "La": 11, "Sr": 11}}, {"branches": 3, "range_cm-1": [630, 719], "kinetic_energy_percent": {"O": 82, "Mo": 18}}, {"branches": 3, "range_cm-1": [773, 828], "kinetic_energy_percent": {"O": 86, "Mo": 14}}, {"branches": 1, "range_cm-1": [844, 873], "kinetic_energy_percent": {"O": 81, "Mo": 19}}, {"branches": 1, "range_cm-1": [889, 893], "kinetic_energy_percent": {"O": 99}}], "zero_point_energy_meV_per_atom": 63.8, "vibrational_free_energy_meV_per_atom": {"50 K": 64, "100 K": 61, "200 K": 50, "298 K": 30, "600 K": -66, "1000 K": -250}, "vibrational_entropy_J_per_K_mol_atoms": {"50 K": 1.9, "100 K": 6.6, "200 K": 15.6, "298 K": 22.7, "600 K": 37.7, "1000 K": 49.8}, "isochoric_heat_capacity_J_per_K_mol_atoms": {"50 K": 4.1, "100 K": 9.8, "200 K": 16.2, "298 K": 19.3, "600 K": 23.0, "1000 K": 24.2}, "isochoric_specific_heat_at_298_K_J_per_g_K": 0.425, "mean_on_site_force_constant_N_per_m": {"Sr": 114, "La": 174, "Mo": 757, "O": 219}, "rms_displacement_along_one_axis_at_298_K_Å": {"Sr": 0.085, "La": 0.078, "Mo": 0.083, "O": 0.104}, "rms_displacement_along_one_axis_at_0_K_Å": {"Sr": 0.04, "La": 0.034, "Mo": 0.036, "O": 0.062}, "rms_displacement_by_axis_at_298_K_Å": {"Sr": {"c": 0.085, "perpendicular to c": 0.084}, "La": {"c": 0.077, "perpendicular to c": 0.079}, "Mo": {"c": 0.1, "perpendicular to c": 0.072}, "O": {"c": 0.105, "perpendicular to c": 0.104}}}, "ground_state": {"method": "r²SCAN+U", "program": "dft", "energy_above_hull_meV_per_atom": 30, "magnetic_order": "antiferromagnetic"}, "notes_on_the_results": {"notes": ["The optical frequencies at Γ are without the shift of the longitudinal modes, which takes none above the highest.", "The zone's boundary is listed only where a wave doubles the cell. The softest mode there has 45% of its kinetic energy on Mo, 23% on O, 22% on La and 10% on Sr. O moves furthest.", "The forces are those of its calculated antiferromagnetic order at 0 K."]}, "run_times": {"this_property": ["r²SCAN+U single point, 325 runs (spin-polarised): from 22 s (24 atoms, 96 k-points) to 2.0 min (48 atoms, 48 k-points) on 16 vCPUs, summing to 5.3 h.", "PBEsol+U single point, 4 runs (24 atoms, spin-polarised): from 16 s (18 k-points, light settings) to 49 s (30 k-points) on 4 vCPUs (AMD EPYC), summing to 1.8 min.", "PBEsol+U single point (24 atoms, 126 k-points, spin-polarised): 50 s on 16 vCPUs (AMD EPYC).", "PBEsol+U search for the lowest filling of the orbitals, 2 runs (24 atoms, spin-polarised, light settings): 14 s (12 k-points) and 2.4 min (8 k-points) on 4 vCPUs (AMD EPYC).", "PBEsol+U relaxation (24 atoms, 30 k-points, spin-polarised, 8 steps): 29 s on 16 vCPUs (AMD EPYC).", "PBEsol+U single point with band energies, 2 runs (24 atoms, 126 k-points, spin-polarised): 39 s (bands at 29 k-points) and 71 s (bands at 115 k-points) on 16 vCPUs (AMD EPYC).", "PBEsol+U DFPT permittivity and Born charges with their ground state (24 atoms, 80 k-points, further k-points of its own for the field's response, spin-polarised): 2.4 min on 16 vCPUs (AMD EPYC).", "phonopy, phonon spectrum and thermal properties from given force constants (12 atoms): 5 s on 4 vCPUs (AMD EPYC).", "phonopy, phonon density of states from given force constants (12 atoms): 3 s on 4 vCPUs (AMD EPYC).", "phonopy, phonon dispersion from given force constants (12 atoms): 2 s on 4 vCPUs (AMD EPYC).", "Together these used 87 vCPU-hours."]}}